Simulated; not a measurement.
{"property": "hyperfine couplings of a paramagnetic defect, as ESR and ENDOR would see them", "host": "α-quartz SiO₂", "formula": "SiO2", "defect": "C on a site of O next to an interstitial K", "symbol": "C_O–K_i", "charge": 1, "spin_S": "1", "method": "Every coupling is calculated by DFT, and not measured, in the plane-wave PAW program VASP 6.6.1 (a patched build), with the tensors as in Szász, Hornos, Marsman and Gali (Phys. Rev. B 88, 075202). Each is under its method's name: the screened hybrid HSE06; DD-PBE0, an unscreened hybrid with a share of 1/ε∞ = 0.417 of exact exchange (with ε∞ from r²SCAN in our DFT code); the meta-GGA r²SCAN; or the GGA PBEsol. With less exact exchange a trapped carrier tends to spread further. The cell has 144 sites, on r²SCAN's lattice from our DFT code, with the Γ point alone, a cutoff of 400 eV and the PAW files C, K_sv, O and Si_GW. The starting structure and the spin came from an earlier search over sites, shapes and spins, in r²SCAN and HSE06 in our DFT code. HSE06 relaxed it at that spin, aiming at forces under 0.05 eV/Å. Each method was then made self-consistent at that one structure and spin, from HSE06's orbitals. The contact term includes VASP's perturbative term for the core's polarisation at C and O, which VASP finds with a GGA's potential in every method. It leaves out the frozen core's polarisation at K and Si. The calculation is scalar-relativistic, with no spin–orbit coupling, and so has no g shift and no orbital term. It has no vibrations either. Nuclear spins, moments and abundances are from EasySpin's table, after Stone (IAEA INDC(NDS)-0658 and 0650).", "lab_check": "For nuclei other than transition-metal guests' own, the method passed its check against 73 measured couplings of 45 centres: HSE06's median error in a coupling's size was 7%, with 65 within 30%. DD-PBE0's was 7%, r²SCAN's 10% and PBEsol's 19%. HSE06's median error in 16 measured quadrupole couplings' sizes was 8%, and 58 of 71 centres had the point group of their source's model. Signs weren't checked, and many of the measured values were read from abstracts or from others' tables. Another 8 measured centres have no finished calculation.", "known_error": "In tests in HSE06 on a few centres, the largest coupling of the atom with the most spin changed by up to 7% in a cell twice as large (5 centres, in SiC, AlN, Si₃N₄ and HfO₂), by up to 3% with a higher cutoff and finer grids (9 centres), and by under 1% when relaxed further (10). In the first two of those tests, weaker couplings changed by up to 11% and 6%. All of those were at the Γ point. For five more centres in smaller cells of InGaZnO₄, In₂O₃ and ZnO, three of them at a mean-value point, the higher cutoff and finer grids changed none by over 4%. In narrower gaps the spin reaches further, and the errors are larger: for Se⁺ in Si, in PBEsol, 512 sites on a mesh changed the nearest Si's coupling by about 20%, and a weaker one by over a factor of two. Each PAW file was tested on a few small radicals or free ions, against all-electron X2C in PySCF in the same functional, with the coupling's operator by our own code. Each isotope below has VASP's error in a for the worst test with s-like spin, and for the worst with pure p or d spin, whose a comes from polarisation alone, where there was such a test. Those errors are percentages of the all-electron HSE06 value, and a positive one lies on the side away from zero. With p or d spin, much of r²SCAN's and PBEsol's difference from HSE06 in a is this error in the core's treatment, so b and the atoms' spins compare the functionals more fairly. The field gradients weren't tested in that way. Quadrupole couplings of B, Zn, Ga, Ge and In may be somewhat off. Searching 61 defects again, with three times the random moves, found a lower state at 7 of their 183 stable charges (4%).", "definitions": "Couplings are for H = S·A·I, with the state's whole spin S, and include the sign of the isotope's magnetic moment. The isotropic part a is the contact term. The axial part b is half of the dipolar principal value of largest size, so an axial tensor has a + 2b along its axis and a − b across it. At g = 2, 28.0 MHz splits a line by 1 mT. Vzz is the electric field gradient's principal value of largest size, and η is |Vxx − Vyy|/|Vzz|. In the methods other than HSE06, b and Vzz are from the principal values whose axes lie nearest to HSE06's. An atom's spin is the net spin, in electrons, of all the space that is nearer to it than to any other atom, so a vacancy's is shared among its neighbours. The parts by angular momentum are those within its PAW sphere, which misses much of a diffuse orbital and can take in some of a neighbour's. Places are in Å from the defect's middle. They and the axes are in the Cartesian frame of the primitive cell below. A small v is a vacancy.", "structure_in_HSE06": {"in_words": "One K lies between the sites, with 6 O at 2.43 to 2.85 Å, 1 C at 2.75 Å and 4 Si at 2.93 to 3.09 Å. One C lies on a 2-fold site of O, with 2 Si at 1.82 Å and 1 K at 2.75 Å. Those two atoms are 2.75 Å apart.", "atoms_as_element_x_y_z_spin": ["K -0.32 0.60 1.19 0.03", "C 0.32 -0.60 -1.19 1.68", "Si -1.36 -0.77 -1.89 0.04", "Si 1.57 -1.27 -0.05 0.04", "O 2.00 -0.13 1.03 0.01"]}, "spin_on_all_atoms_by_element": {"HSE06": {"C": 1.68, "K": 0.04, "O": 0.2, "Si": 0.08}, "DD-PBE0": {"C": 1.71, "K": 0.03, "O": 0.18, "Si": 0.07}, "r²SCAN": {"C": 1.68, "K": 0.03, "O": 0.22, "Si": 0.06}, "PBEsol": {"C": 1.62, "K": 0.04, "O": 0.26, "Si": 0.09}}, "isotopes": {"¹³C": {"I": "1/2", "γ/2π_MHz/T": 10.708, "natural_abundance_percent": 1.07, "tests_on_radicals": {"with s-like spin": {"all_electron_a_in_HSE06_MHz": 288, "VASP's_error_percent": {"HSE06": 1, "r²SCAN": 9, "PBEsol": 5}}, "with pure p spin": {"all_electron_a_in_HSE06_MHz": 83.2, "VASP's_error_percent": {"HSE06": 5, "r²SCAN": 40, "PBEsol": 19}}, "VASP's_error_in_b_in_HSE06_percent": 3}}, "³⁹K": {"I": "3/2", "γ/2π_MHz/T": 1.989, "Q_barn": 0.0585, "natural_abundance_percent": 93.2581, "tests_on_radicals": {"with s-like spin": {"all_electron_a_in_HSE06_MHz": 217, "VASP's_error_percent": {"HSE06": -9, "r²SCAN": -9, "PBEsol": -7}}}}, "²⁹Si": {"I": "1/2", "γ/2π_MHz/T": -8.465, "natural_abundance_percent": 4.6832, "tests_on_radicals": {"with s-like spin": {"all_electron_a_in_HSE06_MHz": -416, "VASP's_error_percent": {"HSE06": 1, "r²SCAN": -5, "PBEsol": 2}}, "with pure p spin": {"all_electron_a_in_HSE06_MHz": -145, "VASP's_error_percent": {"HSE06": 3, "r²SCAN": -15, "PBEsol": 8}}, "VASP's_error_in_b_in_HSE06_percent": -1}}, "¹⁷O": {"I": "5/2", "γ/2π_MHz/T": -5.774, "Q_barn": -0.0256, "natural_abundance_percent": 0.038, "tests_on_radicals": {"with s-like spin": {"all_electron_a_in_HSE06_MHz": -275, "VASP's_error_percent": {"HSE06": 3, "r²SCAN": 15, "PBEsol": 6}}, "with pure p spin": {"all_electron_a_in_HSE06_MHz": -58.8, "VASP's_error_percent": {"HSE06": 5, "r²SCAN": 69, "PBEsol": 19}}, "VASP's_error_in_b_in_HSE06_percent": 2}}}, "about_the_shells": "No symmetry was imposed on the runs. The approximate point group has those of the crystal's operations that keep the nearby atoms within 0.07 Å (0.2 Å in a flexible network, if its bonds match), and the main spins and their couplings within 15%, in HSE06 or on a mesh if one was run. Spins and tensors are averaged over it, since the supercell and its k-point often have less symmetry than the defect. Where they split like nuclei by more than that, the group found is too low. A shell is the nuclei of one element that lie about as far from the defect's middle and whose principal values match within about 5% of the largest, by symmetry or by chance. Its values are their mean, and its place, neighbours and axis are those of one of them. Only the defect's own atoms, those with the most spin and the most strongly coupled are given, and none that lies nearly as close to the defect's image in the next cell. The values are for one frozen structure, whose spin can be gathered on fewer atoms than ESR finds. A real centre that hops or tunnels between like distortions shows their average, and one on another of the host's sites may differ.", "approximate_point_group": "C1", "shells": [{"nucleus": "¹³C", "count": 1, "role": "the defect's own and the one with the most spin in HSE06", "place_Å": "0.32 -0.60 -1.19", "neighbours": "2 Si at 1.82 Å and 1 K at 2.75 Å", "spin_on_each_atom": {"HSE06": 1.684, "DD-PBE0": 1.711, "r²SCAN": 1.683, "PBEsol": 1.616}, "spin_in_its_sphere_in_HSE06": {"s": 0.055, "p": 0.808}, "isotropic_a_MHz": {"HSE06": 93.0, "DD-PBE0": 103, "r²SCAN": 154, "PBEsol": 83.2}, "core's_part_of_a_in_HSE06_MHz": -83.1, "axial_b_MHz": {"HSE06": -37.1, "DD-PBE0": -37.1, "r²SCAN": -37.4, "PBEsol": -35.2}, "principal_values_in_HSE06_MHz": [131, 129, 18.9], "axis_of_b_in_HSE06": "0.84 -0.14 0.52"}, {"nucleus": "³⁹K", "count": 1, "role": "the defect's own", "place_Å": "-0.32 0.60 1.19", "from_the_nearest_atom_with_the_most_spin_Å": 2.75, "neighbours": "6 O at 2.43 to 2.85 Å and 1 C at 2.75 Å", "spin_on_each_atom": {"HSE06": 0.035, "DD-PBE0": 0.034, "r²SCAN": 0.034, "PBEsol": 0.037}, "spin_in_its_sphere_in_HSE06": {"s": 0.002, "p": 0.007, "d": 0.005}, "isotropic_a_MHz": {"HSE06": 6.38, "DD-PBE0": 6.43, "r²SCAN": 6.81, "PBEsol": 6.3}, "axial_b_MHz": {"HSE06": 1.09, "DD-PBE0": 1.09, "r²SCAN": 1.12, "PBEsol": 1.1}, "principal_values_in_HSE06_MHz": [8.57, 5.34, 5.24], "axis_of_b_in_HSE06": "-0.15 0.43 0.89", "quadrupole_coupling_eQVzz/h_MHz": {"HSE06": -5.47, "DD-PBE0": -5.47, "r²SCAN": -5.53, "PBEsol": -5.31}, "η_in_HSE06": 0.25}, {"nucleus": "²⁹Si", "count": 1, "place_Å": "-1.36 -0.77 -1.89", "from_the_nearest_atom_with_the_most_spin_Å": 1.82, "neighbours": "3 O at 1.61 to 1.63 Å and 1 C at 1.82 Å", "spin_on_each_atom": {"HSE06": 0.037, "DD-PBE0": 0.034, "r²SCAN": 0.028, "PBEsol": 0.041}, "spin_in_its_sphere_in_HSE06": {"s": -0.007, "p": -0.006, "d": 0.016}, "isotropic_a_MHz": {"HSE06": 33.0, "DD-PBE0": 36.7, "r²SCAN": 38.5, "PBEsol": 28.5}, "axial_b_MHz": {"HSE06": 1.65, "DD-PBE0": 1.77, "r²SCAN": 1.84, "PBEsol": 1.46}, "principal_values_in_HSE06_MHz": [36.3, 32.8, 29.8]}, {"nucleus": "²⁹Si", "count": 1, "place_Å": "1.57 -1.27 -0.05", "from_the_nearest_atom_with_the_most_spin_Å": 1.82, "neighbours": "3 O at 1.59 to 1.63 Å and 1 C at 1.82 Å", "spin_on_each_atom": {"HSE06": 0.035, "DD-PBE0": 0.033, "r²SCAN": 0.026, "PBEsol": 0.039}, "spin_in_its_sphere_in_HSE06": {"s": -0.007, "p": -0.006, "d": 0.016}, "isotropic_a_MHz": {"HSE06": 30.8, "DD-PBE0": 34.5, "r²SCAN": 36.4, "PBEsol": 26.4}, "axial_b_MHz": {"HSE06": 1.58, "DD-PBE0": 1.71, "r²SCAN": 1.75, "PBEsol": 1.37}, "principal_values_in_HSE06_MHz": [33.9, 30.0, 28.4], "axis_of_b_in_HSE06": "-0.12 0.78 -0.62"}, {"nucleus": "¹⁷O", "count": 1, "place_Å": "-2.31 -1.14 -0.62", "from_the_nearest_atom_with_the_most_spin_Å": 2.74, "neighbours": "2 Si at 1.62 to 1.63 Å and 1 K at 3.21 Å", "spin_on_each_atom": {"HSE06": 0.028, "DD-PBE0": 0.026, "r²SCAN": 0.03, "PBEsol": 0.034}, "spin_in_its_sphere_in_HSE06": {"s": 0.003, "p": 0.018}, "isotropic_a_MHz": {"HSE06": -12.7, "DD-PBE0": -12.5, "r²SCAN": -13.8, "PBEsol": -12.8}, "core's_part_of_a_in_HSE06_MHz": 1.34, "axial_b_MHz": {"HSE06": -1.67, "DD-PBE0": -1.58, "r²SCAN": -1.84, "PBEsol": -1.87}, "principal_values_in_HSE06_MHz": [-16.1, -11.6, -10.5], "axis_of_b_in_HSE06": "0.97 0.19 0.17", "quadrupole_coupling_eQVzz/h_MHz": {"HSE06": -5.26, "DD-PBE0": -5.36, "r²SCAN": -5.0, "PBEsol": -4.94}, "η_in_HSE06": 0.17}, {"nucleus": "¹⁷O", "count": 1, "place_Å": "0.81 -2.43 0.74", "from_the_nearest_atom_with_the_most_spin_Å": 2.71, "neighbours": "2 Si at 1.61 to 1.62 Å", "spin_on_each_atom": {"HSE06": 0.043, "DD-PBE0": 0.039, "r²SCAN": 0.047, "PBEsol": 0.053}, "spin_in_its_sphere_in_HSE06": {"s": 0.002, "p": 0.032}, "isotropic_a_MHz": {"HSE06": -9.25, "DD-PBE0": -9.71, "r²SCAN": -10.2, "PBEsol": -8.21}, "core's_part_of_a_in_HSE06_MHz": 2.75, "axial_b_MHz": {"HSE06": -3.16, "DD-PBE0": -2.92, "r²SCAN": -3.55, "PBEsol": -3.68}, "principal_values_in_HSE06_MHz": [-15.6, -6.69, -5.49], "axis_of_b_in_HSE06": "0.47 -0.54 0.69", "quadrupole_coupling_eQVzz/h_MHz": {"HSE06": -5.46, "DD-PBE0": -5.58, "r²SCAN": -5.18, "PBEsol": -5.11}, "η_in_HSE06": 0.25}, {"nucleus": "¹⁷O", "count": 1, "place_Å": "-1.32 -1.96 -2.98", "from_the_nearest_atom_with_the_most_spin_Å": 2.77, "neighbours": "2 Si at 1.61 to 1.62 Å", "spin_on_each_atom": {"HSE06": 0.033, "DD-PBE0": 0.029, "r²SCAN": 0.037, "PBEsol": 0.042}, "spin_in_its_sphere_in_HSE06": {"s": 0.001, "p": 0.026}, "isotropic_a_MHz": {"HSE06": -2.08, "DD-PBE0": -2.6, "r²SCAN": -2.48, "PBEsol": -1.05}, "core's_part_of_a_in_HSE06_MHz": 2.28, "axial_b_MHz": {"HSE06": -2.53, "DD-PBE0": -2.33, "r²SCAN": -2.85, "PBEsol": -2.94}, "principal_values_in_HSE06_MHz": [-7.14, 1.01, -0.13], "axis_of_b_in_HSE06": "0.77 0.28 0.57", "quadrupole_coupling_eQVzz/h_MHz": {"HSE06": -5.2, "DD-PBE0": -5.32, "r²SCAN": -4.92, "PBEsol": -4.88}, "η_in_HSE06": 0.24}, {"nucleus": "²⁹Si", "count": 1, "place_Å": "-3.84 -1.06 -0.08", "from_the_nearest_atom_with_the_most_spin_Å": 4.32, "neighbours": "4 O at 1.61 to 1.62 Å", "spin_on_each_atom": {"HSE06": 0.003, "DD-PBE0": 0.002, "r²SCAN": 0.003, "PBEsol": 0.003}, "spin_in_its_sphere_in_HSE06": {"s": 0.001, "p": 0.001, "d": 0.001}, "isotropic_a_MHz": {"HSE06": -3.9, "DD-PBE0": -3.41, "r²SCAN": -4.27, "PBEsol": -4.83}, "axial_b_MHz": {"HSE06": -0.45, "DD-PBE0": -0.43, "r²SCAN": -0.47, "PBEsol": -0.49}, "principal_values_in_HSE06_MHz": [-4.8, -3.47, -3.42], "axis_of_b_in_HSE06": "0.90 -0.04 -0.43"}], "zero_field_splitting": {"about": "It's for H = D(Sz² − S(S+1)/3) + E(Sx² − Sy²), and has only the electrons' magnetic dipole interaction, in one spin-polarised determinant. That leaves out spin–orbit coupling, which matters beside heavier atoms, or where two spins share one atom or a diatomic. It isn't corrected for spin contamination, which can change it by tens of per cent. A D or an E under about 150 MHz can be wholly the supercell's, and where E is near D/3, D's sign means little. Unless symmetry makes it zero, a small E beside a large D is rough, and is given only as a bound. It missed its check against 8 measured centres in diamond, SiC and h-BN: HSE06's median error in D's size was 42%, with 6 too large, and PBEsol's was 23%.", "D_MHz": {"HSE06": 23857, "DD-PBE0": 24614, "r²SCAN": 25066, "PBEsol": 21428}, "size_of_E_MHz": {"HSE06": "under 370", "DD-PBE0": "under 390", "r²SCAN": "under 410", "PBEsol": "under 310"}, "axis_in_HSE06": "0.84 -0.14 0.52"}, "agreement_between_methods": {"about": "Each is against HSE06. The overlap is 1 − Σ|s − s′|/Σ(|s| + |s′|) over all atoms, and is 1 where their spins are the same. The counts and the mean are over the shells above that have a principal value of 5 MHz or more in HSE06, and the mean is of the changes' sizes, in the principal value whose axis lies nearest to that of HSE06's largest.", "DD-PBE0": {"overlap_of_the_atoms'_spins": 0.99, "shells_with_the_same_sign_of_a": "7 of 7", "same_strongest_shell": true, "mean_change_in_the_largest_principal_value_percent": 5}, "r²SCAN": {"overlap_of_the_atoms'_spins": 0.99, "shells_with_the_same_sign_of_a": "7 of 7", "same_strongest_shell": true, "mean_change_in_the_largest_principal_value_percent": 17}, "PBEsol": {"overlap_of_the_atoms'_spins": 0.97, "shells_with_the_same_sign_of_a": "7 of 7", "same_strongest_shell": true, "mean_change_in_the_largest_principal_value_percent": 6}}, "host_crystal": {"space_group": "P3_221", "primitive_cell_Å": ["4.9192 0.0000 0.0000", "-2.4596 4.2602 0.0000", "0.0000 0.0000 5.4160"], "supercell_matrix": [[-2, 1, 0], [-2, -3, 0], [2, 1, 2]], "nearest_image_Å": 13}, "run_times": ["a rough start in PBEsol or PBEsol+U, an HSE06 relaxation, and the couplings in HSE06 and then in the three other methods, in VASP (145 atoms): 4,519 s on 16 vCPUs (Intel Xeon)."]}